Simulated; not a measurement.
{"film": "amorphous In–Ga–Zn oxide (In:Ga:Zn = 2:1:3)", "defect": "one H in an oxygen vacancy", "method": "Plane-wave PAW DFT in VASP 6.6.1, with the potentials In_d, Ga_d_GW, Zn, O and H, at 450 eV, in a periodic amorphous cell of about 72 metal atoms, made self-consistent at the one k-point (¼, ¼, ¼). Each run begins with a rough one in PBEsol, which in a charged cell gives a BRMIX warning, as it starts from neutral atoms. Every run is a single point at a structure that r²SCAN relaxed in our DFT code, in a cell that a learned potential had quenched. A defect's structure is a minimum from a search about one site. It needn't be the lowest there, nor its charge the stable one. The cell has one defect for about 100 O, and a uniform background cancels any charge. Its O are matched to the perfect film's by the least movement, which also names any vacant site, and a distance from the defect is from the nearest of that site and its H. r²SCAN and LAK are meta-GGAs, and HSE06 is a screened hybrid. A quadrupole coupling, as NMR sees it, is C_Q = eQV_zz/h, where V_zz is the largest principal value in size of the electric field gradient at the nucleus, with the atoms at rest and no spin. η is that tensor's asymmetry, from 0 to 1, and near 1 the sign of C_Q means little. Q is 2.85783 for ²H, −25.58 for ¹⁷O, 772 for ¹¹⁵In, 107 for ⁷¹Ga and 122 for ⁶⁷Zn, in mb (Pyykkö, Mol. Phys. 116, 1328, 2018), the last good to 8%. The cores are frozen, so their polarisation is left out. The atoms described are any H, any hydroxyl's O, the nearest metal to any H on metal and, where electrons are trapped, the nearby metal or pair of metals whose spheres gain most s electrons in r²SCAN. Beside an H, those must also match the metals that hold the electrons in our DFT code. If that leaves no O or no metal, the most changed one is added, which is that within 4 Å whose 1s level the defect moves most, up or down. In, Ga and Zn count as bonded to O within 2.65, 2.35 and 2.5 Å, and to H within 2.45, 2.2 and 2.25, and H to O within 1.3.", "film's_making": "The film is modelled by 7 cubic, periodic and stoichiometric cells of 162 atoms, with no surface and no hydrogen of their own. A learned potential cooled each from a melt, at 10 K/ps from 1,900 to 700 K, at no pressure. 3 more of this film's cells were dropped for beginning to crystallise. r²SCAN relaxed the cells to zero pressure, though a cube keeps a shear stress of about 1 GPa, and aged them: it put a vacancy (neutral, and +2) or a proton at each O, or a hydride beside each metal atom, relaxed, undid that and relaxed again, and kept any form that was over 0.04 eV lower with no O–O or metal–metal bond. A wider search can still find lower ones. A sputtered or ALD film isn't made so, and its structure may differ.", "known_errors": "Against PySCF's r²SCAN with all electrons in 11 small molecules, the gradients at In, Ga and Zn were on average 10 to 12% too small with the usual potentials, and 2 to 4% with semicore ones, which free the next s and p shells. With either they were about 4% too small at O, and 3% too large at H. In four cells of amorphous InGaZnO₄, semicore potentials raised In's by 10%, Ga's by 9% and Zn's by 4%. No value here is corrected for that. In five defects' cells with the usual potentials, a cutoff of 600 eV or four k-points moved an element's in r²SCAN by under 1% on average. No larger cell was tried, and no second code has repeated a film.", "lab_check": "Against seven measured couplings of Zn, Ga and O in crystalline oxides and hydroxides, r²SCAN's median miss was 20%, which misses our bar of 15%, LAK's 20% and HSE06's 18%. r²SCAN's were 20 to 26% too small at three Ga, 43% at the one Zn, and up to 17% too large at three O. With semicore potentials, which we tried afterwards, its median miss was 18%. We found none at In or H, or in a film.", "series": "Quadrupole couplings: single H atoms in oxygen vacancies in amorphous In–Ga–Zn oxide (In:Ga:Zn = 2:1:3)", "cell": {"name": "cell 1, site 112", "atoms_with_no_defect": "In24 Ga12 Zn36 O90", "side_Å": 12.56, "film's_density_g/cm³": 6.06}, "charge": "−1", "hydrogen_is": "H on metal", "metals_about_the_vacant_site_in_the_perfect_film": "In2GaZn", "atoms_within_4_Å_of_the_defect_or_described_below,_by_their_numbers_in_this_cell,_xyz_in_Å": "the vacant site: -0.39 -0.82 0.27; H 161: 0.00 0.00 0.00; Zn 54: 1.61 -0.19 -0.10; In 9: -1.56 0.21 -1.30; In 3: -1.17 -2.75 0.52; Ga 34: -1.67 -0.61 1.98; O 133: -0.82 2.15 -1.28; O 95: -0.33 0.30 2.82; O 100: 1.81 -1.84 -1.18; O 157: -0.20 -0.44 -2.84; O 150: -2.62 0.84 1.25; Zn 36: 1.08 2.17 -1.75; O 148: 2.75 0.31 1.33; O 98: -1.56 -2.99 -1.57; O 144: 2.38 0.77 -1.86; Ga 30: 1.60 -0.73 -2.67; Zn 44: 1.59 -0.12 2.83; O 80: 0.52 -3.91 0.91; O 103: -3.30 -0.89 -1.26; Zn 45: -1.80 2.42 2.00; O 152: 0.02 3.17 2.05; O 155: 1.92 3.30 -0.24; Zn 69: 3.10 2.20 0.89", "about_this_form": ["A wider search in r²SCAN has since found a lower form at this site and charge.", "Its H is bonded as at charge +1, and metals nearby trap the two further electrons. Except in Ga-rich films with no In, such forms nearly always lie over their site's form at +1 in HSE06, even with the Fermi level at the conduction edge.", "The film doesn't go back once this defect is undone, so its changes include a lasting rearrangement."], "nuclei": [{"nucleus": "²H of atom 161", "is": "an H on metal", "neighbours_(and_how_many_O_each_metal_has)": "Zn at 1.62 Å (3 O), In at 2.05 Å (4 O); nearest O at 2.63 and 2.83 Å", "C_Q_MHz": {"r²SCAN": 0.065, "LAK": 0.068, "HSE06": 0.068}, "η": {"r²SCAN": 0.23, "LAK": 0.24, "HSE06": 0.22}}, {"nucleus": "¹⁷O of atom 144", "is": "the most changed O within 4 Å", "neighbours_(and_how_many_O_each_metal_has)": "Ga at 1.87 Å (4 O), Zn at 1.91 Å (5 O), Zn at 2.15 Å (3 O), In at 2.37 Å (5 O)", "from_the_defect_Å": 3.12, "in_the_perfect_film": "Ga at 1.85 Å (4 O), Zn at 1.87 Å (4 O), In at 2.21 Å (5 O)", "moved_from_there_Å": 0.29, "in_the_perfect_film_in_r²SCAN": {"C_Q_MHz": 4.41, "η": 0.54}, "C_Q_MHz": {"r²SCAN": 2.63, "LAK": 2.44, "HSE06": 2.75}, "η": {"r²SCAN": 0.11, "LAK": 0.1, "HSE06": 0.12}}, {"nucleus": "⁶⁷Zn of atom 54", "is": "the nearest metal to an H on metal", "neighbours": "O at 1.90, 1.98 and 2.15 Å; H at 1.62 Å; nearest metal Ga at 2.63 Å", "from_the_defect_Å": 1.62, "in_the_perfect_film": "O at 1.87, 1.91 and 1.93 Å; nearest metal Ga at 2.80 Å", "moved_from_there_Å": 0.53, "in_the_perfect_film_in_r²SCAN": {"C_Q_MHz": 53.8, "η": 0.3}, "C_Q_MHz": {"r²SCAN": 26.7, "LAK": 27.3, "HSE06": 27.3}, "η": {"r²SCAN": 0.49, "LAK": 0.49, "HSE06": 0.52}}, {"nucleus": "¹¹⁵In of atom 3", "is": "a metal with a share of the trapped electrons", "neighbours": "O at 2.09, 2.14, 2.26 and 2.62 Å; nearest metal Ga at 2.63 Å", "from_the_defect_Å": 2.09, "in_the_perfect_film": "O at 2.12, 2.13, 2.19, 2.20, 2.27 and 2.35 Å; nearest metal Ga at 3.08 Å", "moved_from_there_Å": 0.72, "s_electrons_gained_in_r²SCAN": 0.16, "in_the_perfect_film_in_r²SCAN": {"C_Q_MHz": 226, "η": 0.8}, "C_Q_MHz": {"r²SCAN": -318, "LAK": -330, "HSE06": -336}, "η": {"r²SCAN": 0.95, "LAK": 0.91, "HSE06": 0.95}}, {"nucleus": "⁷¹Ga of atom 34", "is": "a metal with a share of the trapped electrons", "neighbours": "O at 1.83, 1.89 and 1.95 Å; nearest metal In at 2.63 Å", "from_the_defect_Å": 2.14, "in_the_perfect_film": "O at 1.82, 1.89, 1.89, 2.03 and 2.10 Å; nearest metal Zn at 2.88 Å", "moved_from_there_Å": 0.22, "s_electrons_gained_in_r²SCAN": 0.11, "in_the_perfect_film_in_r²SCAN": {"C_Q_MHz": 18.6, "η": 0.6}, "C_Q_MHz": {"r²SCAN": 19.5, "LAK": 20.3, "HSE06": 19.9}, "η": {"r²SCAN": 0.88, "LAK": 0.95, "HSE06": 0.88}}], "other_atoms_within_4_Å": {"columns": "the atom (and its neighbours), its distance from the defect in Å, C_Q in MHz in the perfect film in r²SCAN, the same here in r²SCAN, LAK and HSE06, and η here in r²SCAN", "rows": ["In 9 (4 O and 1 H, was 5 O) 2.05 223 -332 -330 -354 0.12", "O 133 (InGaZn, was In2GaZn) 2.63 1.64 2.87 2.67 3.02 0.95", "O 95 (InGaZn) 2.79 4.64 4.55 4.31 4.72 0.30", "O 100 (InGaZn) 2.82 2.87 -2.69 -2.52 -2.84 0.96", "O 157 (In2Ga) 2.88 -5.09 -5.32 -5.12 -5.50 0.78", "O 150 (GaZn2) 2.95 -1.99 2.34 2.19 2.40 0.45", "Zn 36 (5 O, was 4 O) 2.99 -33.7 -22.6 -23.0 -23.5 0.76", "O 148 (InZn3) 3.07 2.28 1.75 1.66 1.80 0.67", "O 98 (In2Ga) 3.08 4.20 5.48 5.17 5.71 0.45", "Ga 30 (4 O) 3.20 -5.2 -8.8 -9.1 -9.4 0.94", "Zn 44 (4 O) 3.25 18.7 19.3 19.6 19.4 0.92", "O 80 (InGa2, was In2Ga2) 3.28 1.37 -3.00 -2.77 -3.16 0.96", "O 103 (InGaZn) 3.29 4.73 5.09 4.72 5.31 0.86", "Zn 45 (4 O) 3.62 18.4 -21.7 -22.0 -22.6 0.62", "O 152 (InGaZn) 3.78 5.21 5.11 4.77 5.32 0.70", "O 155 (InGaZn2) 3.83 3.35 3.43 3.36 3.46 0.39", "Zn 69 (4 O) 3.90 26.7 27.3 27.9 27.6 0.50"]}, "run_times": ["r²SCAN ground state, with core levels and field gradients, in VASP, 2 runs (162 atoms): 679 to 709 s each on 16 vCPUs (AMD EPYC).", "LAK ground state, with core levels and field gradients, in VASP (162 atoms): 711 s on 16 vCPUs (AMD EPYC).", "HSE06 ground state, with core levels and field gradients, in VASP (162 atoms): 3,166 s on 16 vCPUs (AMD EPYC)."]}